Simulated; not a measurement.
{"formula": "TlFeVS3", "space_group": "P2_1/m", "property": "effective masses", "method": {"name": "r²SCAN without spin–orbit coupling or phonons, as the bare bands' conductivity masses, averaged over each edge's carriers at 300 K", "program": "The DFT code and BoltzTraP2 26.3.1"}, "notes": ["A carrier's mass is the harmonic mean over directions.", "The distance to the next band is the least at one k-point, among the states within 0.1 eV of the edge.", "Spin–orbit coupling on its heavy atoms can change the masses markedly.", "The moments are held in their order, which a real crystal may have lost at 300 K. Another order, even of nearly the same energy, can halve or double a heavy mass.", "Values are capped at 50 mₑ. A heavier mass is only rough, and the interpolation's noise can make it far too light.", "The remaining notes are on the crystal's structure and ground state.", "r²SCAN's large moments can open a gap in a chalcogenide or pnictide of Fe, Co or Ni that is really a metal, as FeSe is, though a real gap may also be over twice as wide.", "r²SCAN can choose the wrong magnetic order, or give one to a crystal that really has none."], "caution": "Some of these results are doubtful; see the notes after them.", "structure": {"cell": {"a": 8.042, "b": 3.624, "c": 9.468, "beta": 114.12}, "sites": [["Tl", "2e", 0.0231, 0.25, 0.2503], ["Fe", "2e", 0.4584, 0.25, 0.8746], ["V", "2e", 0.5409, 0.25, 0.343], ["S", "2e", 0.2456, 0.25, 0.6368], ["S", "2e", 0.3426, 0.25, 0.0615], ["S", "2e", 0.6526, 0.25, 0.6259]], "relaxed_in": "r²SCAN", "starting_structure": "a calculated one from the Open Quantum Materials Database"}, "values": {"electron_mass_mₑ": 4.3, "electron_masses_by_direction_mₑ": {"along b": 2.5, "at 11° from [10−1]": 4.9, "along [101]": 11}, "electron_density_of_states_mass_mₑ": 6.0, "effective_density_of_conduction_states_at_300_K_per_cm3": 3.7e+20, "distance_to_the_next_conduction_band_of_its_spin_eV": 0.0, "hole_mass_mₑ": 2.8, "hole_masses_by_direction_mₑ": {"along b": 1.1, "at 3° from a": 6.0, "at 3° from the normal to the ab plane": "over 50"}, "hole_density_of_states_mass_mₑ": 4.7, "effective_density_of_valence_states_at_300_K_per_cm3": 2.6e+20, "distance_to_the_next_valence_band_of_its_spin_eV": 0.13}, "ground_state": {"method": "r²SCAN", "program": "dft", "energy_above_hull_meV_per_atom": 14, "magnetic_order": "antiferromagnetic"}, "notes_on_the_results": {"notes": ["Holes: 1.11 mₑ along b, 6.05 at 3° from a and 55 at 3° from the normal to the ab plane, with a harmonic mean of 2.77. Their density-of-states mass, with all bands and valleys, is 4.72 mₑ. At the edge's own wavevector, the next band of its spin lies 0.22 eV lower. Among the states within 0.1 eV of the edge, that vertical distance falls to about 0.13 eV.", "The gap of these bands, 0.39 eV, is well under HSE06's, 1.16, but HSE06 can overstate the gaps of such compounds, so either may be the nearer.", "The real crystal may be a metal, without these band edges.", "The magnetic cell is twice as large as the crystal's primitive cell. That folds the bands, so the next band can be the same one, brought from another wavevector."], "on_the_method": {"known_error": "We have no test on magnets or on bands as narrow as its electrons', whose masses depend strongly on the functional, and whose real carriers often hop as small polarons."}}, "run_times": {"this_property": ["r²SCAN single point with band energies, 7 runs (24 atoms, 96 k-points, spin-polarised): from 29 s (bands at 2 k-points) to 4.3 min (bands at 320 k-points) on 16 vCPUs (Intel Xeon), summing to 15 min.", "BoltzTraP2, band interpolation and Boltzmann transport (24 atoms, 16 bands, 568 irreducible k-points): 22 s on 4 vCPUs (AMD EPYC).", "Together these used 4.1 vCPU-hours."]}}